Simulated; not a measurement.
{"formula": "BaMgF4", "space_group": "Cmc2_1", "property": "relaxed structure and ground state", "method": {"name": "B3LYP", "program": "dft", "in_general": "The crystal is relaxed with density functional theory in a plane-wave PAW code, using B3LYP, a hybrid functional that was fitted to molecules, with a fifth of exact exchange, with spin. DFT starts from a learned potential's guess (PET-MAD or PET-OMat) where that lies near the starting structure, and from the starting structure too where the guess goes far. A few collinear magnetic orders are tried wherever a moment survives, and the relaxation keeps the starting symmetry unless such an order lowers it. All this is at 0 K, for perfectly ordered crystals, without zero-point energy, spin–orbit coupling, a Hubbard U or long-range dispersion forces. Here r²SCAN relaxes each crystal first and searches its magnetic orders. B3LYP then relaxes it again on a coarser k-mesh, and its energy is corrected to the usual mesh by the change that r²SCAN shows between the two. In HSE06, where we tested it, that leaves an error of about 2 meV per atom in an insulator, and up to 20 in a metal. Where both functionals give a crystal no moments and a gap of over 0.15 eV, and r²SCAN shows that the coarser mesh displaces its structure, that is corrected in the same way."}, "structure": {"cell": {"a": 4.139, "b": 14.845, "c": 5.902}, "sites": [["Ba", "4a", 0, 0.1509, 0], ["Mg", "4a", 0, 0.4167, 0.0413], ["F", "4a", 0, 0.0788, 0.5555], ["F", "4a", 0, 0.3052, 0.2297], ["F", "4a", 0, 0.339, 0.7742], ["F", "4a", 0, 0.4734, 0.3564]], "relaxed_in": "B3LYP", "starting_structure": "a measured one from the Crystallography Open Database", "before_relaxation": {"space_group": "Cmc2_1", "cell": {"a": 4.127, "b": 14.515, "c": 5.82}, "sites": [["Ba", "4a", 0, 0.1483, 0], ["Mg", "4a", 0, 0.4145, 0.0342], ["F", "4a", 0, 0.0789, 0.5434], ["F", "4a", 0, 0.3045, 0.2297], ["F", "4a", 0, 0.3347, 0.7692], ["F", "4a", 0, 0.4755, 0.345]]}}, "values": {"volume_Å3_per_atom": 15.11, "density_g_per_cm3": 4.35, "formation_energy_eV_per_atom": -4.042, "band_gap_eV": 9.27, "least_direct_gap_eV": 9.37, "magnetic_order": "none"}, "measured": ["Measured at 250 K: a = 4.127 Å, b = 14.515 Å and c = 5.820 Å (Posse et al., Acta Crystallographica B, 2009; COD 2104451). The relaxed volume is 4.0% larger. In the measured cell, the relaxed fractional coordinates put every atom within 0.07 Å of its measured place."], "notes_on_the_results": {"notes": ["Relaxed BaMgF₄: space group Cmc2_1, 12 atoms in the primitive cell, 15.11 Å³ per atom, 4.35 g/cm³", "Neighbours: Ba has 11 F at 2.63 to 3.45 Å [2 more F at 3.96 Å]. Mg has 6 F at 1.95 to 2.07 Å [MgF₆ octahedron, angles 80 to 99°]. F1 has 2 Mg at 2.07 Å (174° apart) and 3 Ba (1 at 2.83, 1 at 3.43 and 1 at 3.45 Å). F2 has 1 Mg at 1.99 Å and 3 Ba (1 at 2.66 and 2 at 2.69 Å). F3 has 1 Mg at 1.95 Å and 3 Ba (2 at 2.63 and 1 at 3.09 Å). F4 has 2 Mg at 1.96 and 2.04 Å (148° apart) and 2 Ba at 2.90 Å. The shortest Ba–Mg distance is 3.55 Å and Mg–Mg 3.85 Å.", "Formation energy: −4.042 eV per atom, from bcc Ba (space group Im-3m), hcp Mg (space group P6_3/mmc) and F₂ molecules.", "Magnetism: no moments.", "r²SCAN had relaxed the crystal to 14.48 Å³ per atom.", "Band gap (B3LYP): 9.27 eV, indirect, from a point near k = (0.47, 0.17, 0) to Γ. The least direct gap is 9.37 eV, at Γ. On this structure r²SCAN's gap is 7.69 eV, and its least direct gap is 7.80 eV. Here k is in the reciprocal axes of the conventional cell."]}, "run_times": {"this_calculation": ["r²SCAN single point, 4 runs (12 atoms): from 6 s (36 k-points) to 18 s (48 k-points, spin-polarised) on 4 vCPUs (AMD EPYC), summing to 50 s.", "r²SCAN relaxation (12 atoms, 48 k-points, 8 steps): 29 s on 4 vCPUs (AMD EPYC).", "B3LYP relaxation (12 atoms, 36 k-points, 7 steps): 3.4 min on 16 vCPUs (Intel Xeon).", "r²SCAN single point with band energies, 2 runs (12 atoms, 48 k-points): 7 s (bands at 15 k-points) and 35 s (bands at 83 k-points) on 4 vCPUs.", "B3LYP single point with band energies (12 atoms, 36 k-points, bands at 1 k-point): 20 s on 16 vCPUs (AMD EPYC).", "Together these used 68 vCPU-minutes."]}}